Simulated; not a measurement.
{"formula": "InP", "space_group": "F-43m", "property": "relaxed structure and ground state", "method": {"name": "BLYP", "program": "dft", "in_general": "The crystal is relaxed with density functional theory in a plane-wave PAW code, using BLYP, a GGA functional, with spin. DFT starts from a learned potential's guess (PET-MAD or PET-OMat) where that lies near the starting structure, and from the starting structure too where the guess goes far. A few collinear magnetic orders are tried wherever a moment survives, and the relaxation keeps the starting symmetry unless such an order lowers it. All this is at 0 K, for perfectly ordered crystals, without zero-point energy, spin–orbit coupling, a Hubbard U or long-range dispersion forces."}, "structure": {"cell": {"a": 6.073}, "sites": [["In", "4a", 0, 0, 0], ["P", "4c", 0.25, 0.25, 0.25]], "relaxed_in": "BLYP", "starting_structure": "a measured one from the Crystallography Open Database", "before_relaxation": {"space_group": "F-43m", "cell": {"a": 5.869}, "sites": [["In", "4a", 0, 0, 0], ["P", "4c", 0.25, 0.25, 0.25]]}}, "values": {"volume_Å3_per_atom": 27.99, "density_g_per_cm3": 4.32, "formation_energy_eV_per_atom": -0.295, "band_gap_eV": 0.0, "magnetic_order": "none"}, "measured": ["Measured at an unlisted temperature: a = 5.869 Å (Wyckoff, Crystal Structures, volume 1, 1963; COD 9008852). The relaxed volume is 10.8% larger."], "notes_on_the_results": {"notes": ["Relaxed InP: space group F-43m, 2 atoms in the primitive cell, 27.99 Å³ per atom, 4.32 g/cm³", "Neighbours: In has 4 P at 2.63 Å [InP₄ tetrahedron]. P has 4 In at 2.63 Å.", "Formation energy: −0.295 eV per atom, from tetragonal In (space group I4/mmm) and black P (space group Cmce; measured enthalpies start from red P or else from white P, which lies higher).", "Magnetism: no moments survive from a start with parallel spins.", "Band gap (BLYP): none, or under 0.05 eV, as the valence and conduction bands touch or nearly do. The density of states at the Fermi level, averaged over about 0.1 eV, is under 0.02 per eV per atom."]}, "run_times": {"this_calculation": ["BLYP single point, 3 runs (2 atoms): from 2 s (6×6×6 k-mesh, spin-polarised) to 3 s (1,024 k-points, spin-polarised, light settings) on 4 vCPUs (Intel Xeon), summing to 7 s.", "BLYP relaxation, 3 runs (2 atoms): from 3 s (7×7×7 k-mesh, 5 steps) to 17 s (16×16×16 k-mesh, 4 steps) on 4 vCPUs (Intel Xeon), summing to 24 s.", "BLYP single point with band energies, 3 runs (2 atoms, 9×9×9 k-mesh): from 1 s (bands at 2 k-points) to 5 s (bands at 413 k-points) on 4 vCPUs (Intel Xeon), summing to 8 s.", "Together these used 2.6 vCPU-minutes."]}}